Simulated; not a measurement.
{"formula": "InIrO4", "space_group": "P2_1/c", "property": "electric field gradients and quadrupole couplings", "method": {"name": "r²SCAN", "program": "dft", "known_error": "These runs use the DFT code's usual PAW data, as the ground state did."}, "notes": ["The gradients are for atoms at rest. Vzz is the tensor's principal value of largest size. A coupling is the size of eQVzz/h, for the isotope's tabulated quadrupole moment Q (Stone, IAEA, INDC(NDS)-0833, 2021). A site's number counts its element's sites in the structure's order.", "Spin–orbit coupling is left out, which can move the gradients at and beside In and Ir. In our tests it moved some heavy elements' by next to nothing, and Bi's in Bi₂Se₃ by over half.", "The gradients are those of the magnetic state, whose order, uneven filling of the orbitals or slight distortion can give a site a gradient or an asymmetry that the structure's symmetry forbids. Where it makes a site's atoms differ, the largest is given. An NQR line leaves out the hyperfine field of that order, which would split it.", "The gradient at Ir depends on how its open d shell is filled, which spin–orbit coupling, left out here, can change. In our tests on four salts of Fe with nearly degenerate d orbitals, the splittings were mostly 1.6 to 3 times too large.", "The remaining notes are on the crystal's structure and ground state.", "Without a U, r²SCAN can turn an insulating oxide or halide with moments into a metal.", "The magnetic orders were compared without spin–orbit coupling, which is strong on Ir, and can change which is lowest.", "r²SCAN can give a metal moments that are too large, or that the real one lacks, and can choose the wrong order."], "caution": "Some of these results are doubtful; see the notes after them.", "structure": {"cell": {"a": 5.741, "b": 4.683, "c": 5.545, "beta": 108.92}, "sites": [["In", "2a", 0, 0, 0], ["Ir", "2d", 0.5, 0, 0.5], ["O", "4e", 0.1693, 0.1601, 0.3713], ["O", "4e", 0.3709, 0.7104, 0.6739]], "relaxed_in": "r²SCAN", "starting_structure": "a calculated one from the Open Quantum Materials Database"}, "values": {"sites": {"In": {"Vzz_1e21_V_per_m2": 19.4, "asymmetry": 0.3, "isotope": "115In", "quadrupole_coupling_size_MHz": 363, "highest_NQR_line_MHz": 60.1}, "Ir": {"Vzz_1e21_V_per_m2": 30.9, "asymmetry": 0.76, "Vzz_axis": "towards a neighbouring O", "isotope": "191Ir", "quadrupole_coupling_size_MHz": 610, "highest_NQR_line_MHz": 333}, "O1": {"Vzz_1e21_V_per_m2": 7.2, "asymmetry": 0.55, "isotope": "17O", "quadrupole_coupling_size_MHz": 4.46, "highest_NQR_line_MHz": 1.27}, "O2": {"Vzz_1e21_V_per_m2": 8.47, "asymmetry": 0.39, "isotope": "17O", "quadrupole_coupling_size_MHz": 5.24, "highest_NQR_line_MHz": 1.53}}}, "ground_state": {"method": "r²SCAN", "program": "dft", "energy_above_hull_meV_per_atom": 24, "magnetic_order": "antiferromagnetic"}, "notes_on_the_results": {"notes": ["By Löwdin's projections in the DFT code, Ir's d orbitals hold 6.76 electrons, and dxy + dx²−y² − (dxz + dyz)/2 − dz² is +0.42, with z along the axis of Vzz. These counts move charge from anions to cations, so they compare only between sites with like neighbours, and to about 0.03 electron. A positive imbalance makes Vzz more positive, but uneven p orbitals, which aren't counted, often outweigh it.", "The gradient at Ir is less sure than the known error says.", "At In, O1 and O2, a coarser mesh of k-points may change the gradient by up to a quarter, or by 0.04 × 10²¹ V/m² where it is small.", "The remaining notes are on the crystal's structure and ground state.", "By the formula's charges, its Ir has four 5d electrons, and in an octahedron spin–orbit coupling usually leaves such an ion with no moment (J = 0). So the real crystal may well have no moments on Ir, and no order of them. In our tests K₂OsBr₆ and Ba₂YIrO₆ kept their moments even with the coupling, though both are really non-magnetic (Warzanowski et al., doi:10.1103/PhysRevB.108.125120, 2023; and Hammerath et al., arXiv:1707.06027, 2017)."]}, "run_times": {"this_property": ["r²SCAN single point with electric field gradients (24 atoms, 700 k-points, spin-polarised): 1.7 min on 16 vCPUs (Intel Xeon).", "r²SCAN single point with electric field gradients on a coarser k-mesh as a check (24 atoms, 324 k-points, spin-polarised): 72 s on 16 vCPUs (Intel Xeon).", "r²SCAN single point (24 atoms, 324 k-points, spin-polarised): 1.9 min on 16 vCPUs (AMD EPYC).", "Together these used 76 vCPU-minutes."]}}